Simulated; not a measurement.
{"formula": "Eu2IrH6", "space_group": "Fm-3m", "property": "relaxed structure and formation energy", "method": {"name": "r²SCAN", "program": "dft", "known_error": "On compounds other than oxides and halides in our tests, it missed measured formation enthalpies by 0.06 eV per atom and volumes by 1.6% on average. Its competing phases and elements may have used any of our builds. Put on one zero, their energies agreed within 0.13 meV per atom in nine of ten, but about one magnetic run in fifty ended in another state."}, "notes": ["A learned potential took the relaxation's first steps, and DFT finished it. No distortion of lower symmetry was looked for, except any that an order of spins or orbitals brings, so the crystal may be unstable against one.", "The values with spin–orbit coupling rest on a further run, with no atom moved and the spins started along c. All the others leave it out.", "The hull is built from a list of measured and predicted phases of these elements, in the same method. Most of those were relaxed by a learned potential and then loosely by DFT, which in a few left the potential's cell as it was.", "In our tests the cohesive energies of 22 transition metals missed by 0.4 eV per atom on average, and a compound carries its elements' errors in proportion.", "The states at the Fermi level are averaged over about 0.1 eV.", "The formation energy leaves out zero-point energy, which matters with so much hydrogen.", "The formation energy is relative to distorted bcc Eu (antiferromagnetic in r²SCAN), fcc Ir and H₂ molecules.", "Our list of phases has no other structure of this formula, so none was compared.", "The relaxed crystal is itself among the listed phases, one from the Materials Project.", "r²SCAN puts Eu's filled 4f levels too high, which narrows the gap of a compound of divalent Eu or closes it, and its volume can be 5% too small.", "r²SCAN can choose the wrong magnetic order in a metal."], "structure": {"cell": {"a": 7.522}, "sites": [["Eu", "8c", 0.25, 0.25, 0.25], ["Ir", "4a", 0, 0, 0], ["H", "24e", 0.2272, 0, 0]], "relaxed_in": "r²SCAN", "before_relaxation": {"source": "a calculated one from the Materials Project", "space_group": "Fm-3m", "cell": {"a": 7.53}, "sites": [["Eu", "8c", 0.25, 0.25, 0.25], ["Ir", "4a", 0, 0, 0], ["H", "24e", 0.2276, 0, 0]]}}, "values": {"formation_energy_eV_per_atom": -0.664, "energy_above_hull_meV_per_atom": 6, "cohesive_energy_eV_per_atom": 3.5, "band_gap_eV": 0.0, "states_at_fermi_level_per_eV_per_atom": 0.17, "unenhanced_sommerfeld_coefficient_mJ_per_K2_per_mol_of_atoms": 0.39, "density_g_per_cm3": 7.84, "volume_Å3_per_atom": 11.82, "magnetic_order": "ferromagnetic", "kind_of_order_is_decided_in_this_method": true, "net_moment_μB_per_formula_unit": 14.22, "formation_energy_with_spin_orbit_eV_per_atom": -0.661, "band_gap_with_spin_orbit_eV": 0.0, "states_at_fermi_level_with_spin_orbit_per_eV_per_atom": 0.18, "dimensions_of_bonding": 3, "is_polar": false, "nearest_neighbours_Å": {"Ir–H": 1.71, "Eu–H": 2.66}, "neighbours": {"Eu": "12 H at 2.66 Å, 4 Ir at 3.26 Å and 6 Eu at 3.76 Å [EuH₁₂ cuboctahedron]", "Ir": "6 H at 1.71 Å and 8 Eu at 3.26 Å [IrH₆ octahedron]", "H": "1 Ir at 1.71 Å and 4 Eu at 2.66 Å"}, "lowest_mixture_of_other_formulas": [{"formula": "Eu3Ir2H12", "space_group": "P-3m1", "share_of_atoms": 0.472, "formation_energy_eV_per_atom": -0.655, "structure_is_by_analogy": true}, {"formula": "Eu2IrH5", "space_group": "I4mm", "share_of_atoms": 0.444, "formation_energy_eV_per_atom": -0.684, "structure_is_from": "OQMD"}, {"formula": "EuH2", "space_group": "Pnma", "share_of_atoms": 0.083, "formation_energy_eV_per_atom": -0.683, "structure_is_from": "the Materials Project"}], "energy_above_that_mixture_meV_per_atom": 6}, "notes_on_the_results": {"notes": ["Through its 12 H, Eu shares faces with 6 Eu and 4 Ir, and corners with 12 Eu. Through its 6 H, Ir shares faces with 8 Eu.", "Its electrons could fill whole bands, but these overlap the next by at least 1.40 eV."]}, "run_times": {"relaxation_and_ground_state": ["r²SCAN single point, 6 runs (9 atoms, spin-polarised): from 6 s (5×5×5 k-mesh) to 17 s (1,024 k-points) on 4 vCPUs (Intel Xeon), summing to 63 s.", "r²SCAN single point, 7 runs (spin-polarised): from 9 s to 23 s (both of those: 18 atoms, 216 k-points, light settings) on 16 vCPUs, summing to 1.7 min.", "r²SCAN relaxation (9 atoms, 7×7×7 k-mesh, spin-polarised, 5 steps): 20 s on 4 vCPUs (Intel Xeon).", "r²SCAN relaxation (18 atoms, 512 k-points, spin-polarised, 4 steps): 12 s on 16 vCPUs (AMD EPYC).", "r²SCAN single point with band energies (9 atoms, 1,024 k-points, bands at 83 k-points, spin-polarised): 9 s on 16 vCPUs (Intel Xeon).", "r²SCAN single point with density of states (9 atoms, 6×6×6 k-mesh, 12×12×12 k-mesh for the density of states, spin-polarised): 25 s on 4 vCPUs (Intel Xeon).", "r²SCAN+SOC single point with density of states (9 atoms, 6×6×6 k-mesh, 12×12×12 k-mesh for the density of states): 34 s on 16 vCPUs (Intel Xeon).", "Together these used 50 vCPU-minutes."]}}